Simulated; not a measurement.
{"formula": "K2CuAs", "space_group": "Cmcm", "property": "barrier to an ion's migration", "of": {"ion": "Cu", "charge": 1, "mechanism": "vacancy", "path": "the easiest"}, "method": {"name": "HSE06 in a supercell, on paths from nudged elastic bands in the learned potential PET-MAD", "program": "The DFT code, with UPET 0.3.1 and ASE 3.30 for the paths", "known_error": "In our tests on 21 barriers of charged defects in insulators, nearly all of them vacancies, HSE06 missed the measured one by 0.16 eV on average and was too low in 17, where r²SCAN missed by 0.13 eV."}, "notes": ["The barrier is the least energy, above the lowest form of one isolated vacancy, at which the hops that were found join into an endless path. The energy to make the vacancy, its binding to other defects, and zero-point motion are left out.", "The supercell has 64 atoms and repeats every 12.5 Å, with the crystal's lattice held. The vacancy is made by removing Cu⁺, against a uniform background charge, so no polaron goes with it. The lattice is r²SCAN+rVV10's, and HSE06's own could give another barrier. Nothing is added to HSE06 for the dispersion forces that the ground state's method has. The potential has no notion of charge, so its own energies may be those of another charge.", "The potential's own figures and the size corrections come from structures that the learned potential PET-MAD relaxed and DFT didn't. The potential was trained on r²SCAN, and has no notion of charge.", "Each energy has its own size correction, for the strain between the defect and its periodic copies, which the potential finds in a cell of 320 atoms.", "HSE06 samples the supercell's whole zone with one special k-point.", "The search follows a limited number of forms and hops, and can miss a lower path.", "Fixed settings of the search for hops, unless a run says otherwise: BFGS relaxes the defect's forms to 0.015 eV/Å or for 150 steps, whichever comes first. Each hop is first relaxed halfway along, in up to 5 of the roomiest ways past the atoms in between. Only hops that may bear on a barrier, and a few more, get a band, by one of those ways. Another way gets one only if its middle lies below that band's top, so a lower way can be missed. A band starts with 5 to 9 images between its ends, and has springs of 1 eV/Å² and the improved tangent. FIRE moves it to 0.3 eV/Å or for 25 steps, and then, with its top image climbing and looser limits for the others, to 0.04 eV/Å or for 80 steps. A band that passes a resting place is split there. A top image that hasn't settled is then moved on its own, by BFGS. A hop is given up if its ends relax to other places, if over 0.12 eV/Å is left on its top image, or if an atom jumps over 2.2 Å between images. In a larger cell BFGS relaxes each form and saddle to 0.01 eV/Å or for 110 steps, with a saddle kept from moving along its unstable mode, or along its band if none is found. It counts as lost there if its fastest atom's distance to one of its 4 nearest neighbours changes by over 0.3 Å. Any band still running 120 minutes into the search is stopped, and so is any relaxation at 180 minutes.", "Fixed settings of the denser bands in PET-MAD: up to 12 hops that still have no saddle, and may decide the easiest path or the barrier that was asked for, get such bands from two starts, and keep the lower. Those have 7 to 35 images between their ends, whatever number the run has set, and springs of 5 eV/Å². FIRE moves them whole for up to 250 steps, and only then do their top images climb, by BFGS. They are given up 220 minutes into the search, and in this potential the search's other two limits on time are 180 minutes longer than usual.", "Fixed settings of DFT's correction of a hop: it takes up to 10 quasi-Newton steps, which start from the potential's force constants and move no atom over 0.2 Å. They end once the next is predicted to change the energy by under 0.02 eV, or 0.06 after the last that is allowed, and that change is added. A saddle whose first forces reach 0.15 eV/Å (rms) is also tested by a step off it, if any step is left. HSE06 takes its own such steps after the semilocal functional's, from that one's geometry and force constants wherever it has settled the cell.", "The remaining notes are on the crystal's structure and ground state.", "The gap in r²SCAN+rVV10 is typically 20 to 30% too narrow, by our tests."], "caution": "Some of these results are doubtful; see the notes after them.", "structure": {"cell": {"a": 9.944, "b": 7.527, "c": 5.786}, "sites": [["K", "8g", 0.169, 0.3544, 0.25], ["Cu", "4a", 0, 0, 0], ["As", "4c", 0, 0.7589, 0.25]], "relaxed_in": "r²SCAN+rVV10", "starting_structure": "a calculated one from the Materials Project"}, "values": {"barrier_eV": 1.13, "path_crosses_the_crystal": "along c", "hops_calculated_in_DFT": [{"between": "two Cu sites", "length_Å": 2.89, "direction": "along c", "saddle_above_the_lowest_form_eV": 1.13}], "neighbours_of_the_moving_ion": {"at_the_limiting_saddle": "1 As at 2.30 Å, 2 more As at 3.12 Å and 4 K at 3.23 to 3.42 Å", "nearest_other_atom_there": "Cu at 4.24 Å", "nearest_As_there_had_they_not_moved": "1.91 Å", "nearest_As_when_it_is_on_its_lattice_site": "2 at 2.32 Å"}, "size_correction_in_the_barrier_eV": -0.01, "by_the_learned_potential_alone": {"barrier_eV": 1.16, "energies_along_the_limiting_hop_without_size_correction_eV": [0.01, 0.14, 0.44, 0.88, 1.17, 0.85, 0.39, 0.1, 0.0], "limiting_hop_bows_by_Å": 0.2}}, "ground_state": {"method": "r²SCAN+rVV10", "program": "dft", "energy_above_hull_meV_per_atom": 0, "magnetic_order": "none"}, "notes_on_the_results": {"notes": ["For comparison, r²SCAN+rVV10 by the DFT code puts the limiting saddle 1.28 eV above the same form of the vacancy, with the same correction for the cell's size, where HSE06 has 1.13. r²SCAN+rVV10's forces were already small for the vacancy, which it left as the potential had relaxed it.", "On the vacancy as the potential had relaxed it, HSE06 found forces of 0.11 eV/Å (rms), and took 1 step, which moved atoms by up to 0.11 Å. On the saddle as r²SCAN+rVV10 had relaxed it, HSE06 found forces of 0.10 eV/Å (rms), and took 1 step, which moved atoms by up to 0.07 Å.", "Of 2 candidate hops, the potential has a finished band for each. With no correction for the cell's size, it has the limiting hop's top at 1.17 eV. The lowest hop that this calculation left to the potential is one of 6.24 Å along ⟨110⟩, with its top at 2.48 eV.", "HSE06's barrier was sought only for the easiest path. In the semilocal functional, the easiest path takes 1.28 eV, and joining hops into one network in all three directions takes 2.76 eV, by a calculation that rests partly on structures which only the potential relaxed. The search tries no hop longer than 6.3 Å, and the 2.76 eV hop is nearly that long, so it may have missed a lower path.", "To the potential this lattice is squeezed, with a mean pressure of 0.6 GPa, which can shift its own values.", "In the supercell the potential has 1.17 eV for the saddle that limits its own easiest path, and on the same structures, with no atom moved, a second potential, PET-OMat, has 1.15 eV."]}, "run_times": {"this_property": ["HSE06 single point, 5 runs: from 10 s (8 atoms, 36 k-points) to 4.9 min (63 atoms, 1 k-point, charged cell) on 16 vCPUs, summing to 9.7 min.", "r²SCAN+rVV10 single point, 4 runs: from 6 s (8 atoms, 36 k-points) to 47 s (63 atoms, 1 k-point, charged cell) on 4 vCPUs (AMD EPYC), summing to 2.4 min.", "The learned potential PET-MAD, relaxations and nudged elastic bands for a vacancy's hops, then single points of the smaller cell in PET-OMat (63 atoms, at least 2 paths, minima and saddles relaxed again with 319 atoms): 9.7 min on 16 vCPUs (AMD EPYC).", "The learned potential PET-MAD, finite-difference Hessian to precondition DFT's steps, 2 runs (63 atoms): 56 to 61 s each on 4 vCPUs (AMD EPYC).", "Together these used 5.5 vCPU-hours."]}}